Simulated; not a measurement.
{"formula": "Zr2Se2S", "space_group": "C2/m", "property": "relaxed structure and formation energy", "method": {"name": "r²SCAN", "program": "dft", "known_error": "On compounds other than oxides and halides in our tests, it missed measured formation enthalpies by 0.06 eV per atom and volumes by 1.6% on average. Its competing phases and elements may have used any of our builds. Put on one zero, their energies agreed within 0.13 meV per atom in nine of ten, but about one magnetic run in fifty ended in another state."}, "notes": ["A learned potential took the relaxation's first steps, and DFT finished it. No distortion of lower symmetry was looked for, except any that an order of spins or orbitals brings, so the crystal may be unstable against one.", "The hull is built from a list of measured and predicted phases of these elements, in the same method. Most of those were relaxed by a learned potential and then loosely by DFT, which in a few left the potential's cell as it was.", "In our tests the cohesive energies of 22 transition metals missed by 0.4 eV per atom on average, and a compound carries its elements' errors in proportion.", "The states at the Fermi level are averaged over about 0.1 eV.", "A label such as Zr1 counts that element's sites, in the structure's order."], "structure": {"cell": {"a": 6.399, "b": 11.223, "c": 6.474, "beta": 106.84}, "sites": [["Zr", "2a", 0, 0, 0], ["Zr", "2d", 0, 0.5, 0.5], ["Zr", "4g", 0, 0.3311, 0], ["Se", "8j", 0.2399, 0.1698, 0.2706], ["S", "4i", 0.2629, 0, 0.7654]], "relaxed_in": "r²SCAN", "before_relaxation": {"source": "a calculated one, made by putting other elements into a structure from the Materials Project or the Crystallography Open Database and relaxing it with the learned potential PET-OMat", "space_group": "C2/m", "cell": {"a": 6.356, "b": 11.268, "c": 6.494, "beta": 107.04}, "sites": [["Zr", "2a", 0, 0, 0], ["Zr", "2d", 0, 0.5, 0.5], ["Zr", "4g", 0, 0.3335, 0], ["Se", "8j", 0.2396, 0.171, 0.2724], ["S", "4i", 0.259, 0, 0.7611]]}}, "values": {"formation_energy_eV_per_atom": -1.67, "energy_above_hull_meV_per_atom": 20, "cohesive_energy_eV_per_atom": 5.55, "band_gap_eV": 0.0, "states_at_fermi_level_per_eV_per_atom": 0.5, "unenhanced_sommerfeld_coefficient_mJ_per_K2_per_mol_of_atoms": 1.18, "density_g_per_cm3": 5.56, "volume_Å3_per_atom": 22.25, "magnetic_order": "none", "dimensions_of_bonding": 3, "is_polar": false, "nearest_neighbours_Å": {"Zr–S": 2.57, "Zr–Se": 2.67}, "neighbours": {"Zr1": "2 S at 2.57 Å and 4 Se at 2.74 Å [ZrS₂Se₄ octahedron]", "Zr2": "2 S at 2.60 Å and 4 Se at 2.68 Å [ZrS₂Se₄ octahedron]", "Zr3": "2 S at 2.62 Å and 4 Se (2 at 2.67 and 2 at 2.74 Å) [ZrS₂Se₄ octahedron, angles 85 to 95°]", "Se": "4 Zr (1 at 2.67, 1 at 2.68 and 2 at 2.74 Å)", "S": "4 Zr (1 at 2.57, 1 at 2.60 and 2 at 2.62 Å)"}, "shortest_distances_of_other_pairs_Å": {"Zr–Zr": 3.68}, "lowest_mixture_of_other_formulas": [{"formula": "ZrSe2", "space_group": "P-3m1", "share_of_atoms": 0.6, "formation_energy_eV_per_atom": -1.577, "structure_is_from": "the Materials Project"}, {"formula": "ZrS", "space_group": "P-6m2", "share_of_atoms": 0.4, "formation_energy_eV_per_atom": -1.859, "structure_is_by_analogy": true}], "energy_above_that_mixture_meV_per_atom": 20}, "notes_on_the_results": {"notes": ["Through their 4 Se and 2 S, Zr1 and Zr3 each share edges with 8 Zr, and corners with 2 Zr (Zr–S/Se–Zr 173 to 175°). Through its 4 Se and 2 S, Zr2 shares edges with 6 Zr, and corners with 6 Zr (Zr–S/Se–Zr 173 to 175°).", "The formation energy is relative to ω-Zr (lower in r²SCAN than its usual form), trigonal Se and orthorhombic S₈.", "Another structure of this formula, one from Alexandria in space group Immm, lies 22 meV per atom above the crystal.", "No lower state came from starting with parallel or opposed spins."]}, "run_times": {"relaxation_and_ground_state": ["The learned potential PET-MAD, first guess at the structure, which DFT may not use (10 atoms): 14 s on 4 vCPUs (AMD EPYC).", "r²SCAN single point, 2 runs (10 atoms): 14 s (160 k-points, light settings) and 16 s (36 k-points, spin-polarised) on 4 vCPUs (AMD EPYC).", "r²SCAN single point, 10 runs: from 7 s (10 atoms, 160 k-points, spin-polarised, light settings) to 15 s (20 atoms, 80 k-points, spin-polarised, light settings) on 16 vCPUs (AMD EPYC), summing to 1.7 min.", "r²SCAN relaxation (10 atoms, 192 k-points, 7 steps): 15 s on 16 vCPUs (AMD EPYC).", "r²SCAN single point with band energies (10 atoms, 192 k-points, bands at 306 k-points): 15 s on 16 vCPUs (AMD EPYC).", "Together these used 38 vCPU-minutes."]}}